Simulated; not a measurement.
{"formula": "C6H15Cl3N3P3", "space_group": "P-1", "property": "spin–orbit splittings at the band edges", "method": {"name": "r²SCAN with spin–orbit coupling", "program": "dft", "known_error": "In our tests on 11 semiconductors with no atom heavier than tellurium, r²SCAN's split-off energies were typically 5% under the measured ones (in Carrier and Wei, arXiv:cond-mat/0403409), while its gaps are usually too narrow, and its spin splittings have had only one test against measurement (Sakano et al., arXiv:1205.3005)."}, "notes": ["The bands, and so the gap, were made self-consistent with spin–orbit coupling, with no atom moved.", "The crystal has an inversion, which with time reversal keeps every level twofold, so no band's spins are split.", "Coordinates of k are in the reciprocal axes of the conventional cell.", "The remaining notes are on the crystal's structure and ground state.", "In a crystal of molecules, the gap in r²SCAN+rVV10 was typically 35 to 45% narrower than by G₀W₀ in our tests."], "structure": {"cell": {"a": 5.517, "b": 10.19, "c": 12.242, "alpha": 89, "beta": 81.53, "gamma": 79.09}, "sites": [["C", "2i", 0.0057, 0.1248, 0.3292], ["C", "2i", 0.2327, 0.015, 0.3322], ["C", "2i", 0.2672, 0.5018, 0.3607], ["C", "2i", 0.3218, 0.7299, 0.9746], ["C", "2i", 0.428, 0.2424, 0.0792], ["C", "2i", 0.4684, 0.5726, 0.6372], ["H", "2i", 0.0181, 0.8454, 0.7553], ["H", "2i", 0.0294, 0.2122, 0.3739], ["H", "2i", 0.1649, 0.9066, 0.6316], ["H", "2i", 0.1517, 0.4388, 0.3293], ["H", "2i", 0.1669, 0.7986, 0.9458], ["H", "2i", 0.1763, 0.5323, 0.4443], ["H", "2i", 0.2619, 0.9925, 0.4175], ["H", "2i", 0.301, 0.629, 0.9538], ["H", "2i", 0.2755, 0.3135, 0.0518], ["H", "2i", 0.3566, 0.506, 0.6088], ["H", "2i", 0.4024, 0.0455, 0.2907], ["H", "2i", 0.3791, 0.6091, 0.7194], ["H", "2i", 0.4143, 0.2515, 0.1689], ["H", "2i", 0.4067, 0.1415, 0.06], ["H", "2i", 0.4698, 0.6575, 0.5816], ["P", "2i", 0.1789, 0.7647, 0.3719], ["P", "2i", 0.2017, 0.9001, 0.1428], ["P", "2i", 0.2755, 0.5912, 0.1569], ["N", "2i", 0.2136, 0.8865, 0.2801], ["N", "2i", 0.2568, 0.6253, 0.2929], ["N", "2i", 0.2893, 0.7401, 0.0979], ["Cl", "2i", 0.1038, 0.4311, 0.8522], ["Cl", "2i", 0.1926, 0.0675, 0.8647], ["Cl", "2i", 0.2279, 0.2172, 0.5895]], "relaxed_in": "r²SCAN+rVV10", "starting_structure": "a measured one from the Crystallography Open Database"}, "values": {"r²SCAN_gap_without_the_coupling_eV": 3.4, "r²SCAN_gap_with_the_coupling_eV": 3.4, "valence_top_at": "zone-boundary point k = (0.5, 0.5, 0)", "conduction_bottom_at": "zone-boundary point k = (0.5, 0.5, 0)", "valence_spin_splitting_meV": 0, "valence_spin_splitting_coefficient_α_eV_Å": 0, "conduction_spin_splitting_meV": 0, "conduction_spin_splitting_coefficient_α_eV_Å": 0}, "ground_state": {"method": "r²SCAN+rVV10", "program": "dft", "energy_above_hull_meV_per_atom": 174, "magnetic_order": "none"}, "notes_on_the_results": {"notes": ["Without the coupling, neither edge is a threefold level that lies clear of the other bands, so no split-off energy is given.", "The remaining notes are on the crystal's structure and ground state.", "Its volume ends 6% smaller than in the measured structure from which it began. The calculation leaves out thermal and zero-point expansion."]}, "run_times": {"this_property": ["r²SCAN single point, 2 runs (60 atoms): 19 s (16 k-points) and 32 s (72 k-points) on 16 vCPUs (Intel Xeon).", "r²SCAN single point with band energies, 2 runs (60 atoms, 16 k-points): 11 s (bands at 31 k-points) and 20 s (bands at 79 k-points) on 16 vCPUs (AMD EPYC).", "r²SCAN+SOC single point with band energies (60 atoms, 16 k-points, with a search for the band edges over many further k-points): 1.9 min on 16 vCPUs (Intel Xeon).", "Together these used 52 vCPU-minutes."]}}